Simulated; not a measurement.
{"formula": "K2InTiI6", "space_group": "P1", "property": "band gap", "method": {"name": "HSE06, without phonons or spin–orbit coupling, but for the values that name the coupling", "program": "dft", "known_error": "In our tests on 44 magnetic insulators of 3d metals, HSE06 missed the measured gap, mostly an edge of absorption, by 0.7 eV on average, and was usually too wide."}, "notes": ["Whether the gap is direct is judged in the zone of the magnetic cell, which is twice as large as the crystal's primitive cell and folds its bands.", "HSE06 can hold up moments and open a false gap in a compound that is really a metal, as many with one d electron or a mixed valence are.", "That is with the moments along c, and is only an estimate, since a magnet's band edges may be other states in the two methods.", "The remaining notes are on the crystal's structure and ground state.", "r²SCAN+U+rVV10 can choose the wrong magnetic order, or give one to a crystal that really has none.", "A U can give moments to a compound with one d electron that really has none, as it does the metal SrVO₃, and VO₂, whose ions really pair.", "With a U, an order of the d orbitals can distort a crystal far more than it really does."], "caution": "The crystal's structure or ground state is in some doubt; see the notes after the results.", "structure": {"cell": {"a": 8.339, "b": 8.366, "c": 8.367, "alpha": 60.39, "beta": 60.76, "gamma": 60.6}, "sites": [["K", "1a", 0, 0, 0], ["K", "1a", 0.4843, 0.4841, 0.4825], ["In", "1a", 0.2084, 0.2111, 0.2091], ["Ti", "1a", 0.7022, 0.7049, 0.7035], ["I", "1a", 0.0283, 0.4855, 0.8356], ["I", "1a", 0.3697, 0.9115, 0.5801], ["I", "1a", 0.4791, 0.8377, 0.0293], ["I", "1a", 0.5779, 0.372, 0.9152], ["I", "1a", 0.835, 0.0294, 0.4813], ["I", "1a", 0.915, 0.5783, 0.3715]], "relaxed_in": "r²SCAN+U+rVV10 (U = 1.4 eV on Ti)", "starting_structure": "a calculated one from the Alexandria database"}, "values": {"band_gap_eV": 1.75, "gap_type": "indirect", "least_direct_gap_eV": 1.82, "band_gap_with_spin_orbit_eV": 1.71, "sizes_of_the_largest_moments_within_atomic_spheres_μB": {"Ti": 0.94}}, "ground_state": {"method": "r²SCAN+U+rVV10", "program": "dft", "energy_above_hull_meV_per_atom": 70, "band_gap_eV": 1.17, "band_gap_with_spin_orbit_eV": 1.13, "magnetic_order": "antiferromagnetic"}, "notes_on_the_results": {"notes": ["The gap with spin–orbit coupling is HSE06's, less the 0.04 eV that the coupling takes from the gap in r²SCAN+U+rVV10 on this structure.", "The remaining notes are on the crystal's structure and ground state.", "The crystal's structure is within 0.1 Å of space group R3.", "The crystal's relaxation began in space group R3 with 10 atoms in the primitive cell, and didn't keep that symmetry.", "The spins lie 8.3 Å or more apart and hardly couple, so they would be paramagnetic at all but the lowest temperatures."]}, "run_times": {"this_property": ["HSE06 single point with band energies (20 atoms, 12 k-points, bands at 10 k-points, spin-polarised): 7.4 min on 32 vCPUs (Intel Xeon)."]}}